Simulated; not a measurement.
{"formula": "CaZr2Ir3", "space_group": "P4/mmm", "property": "plasma frequency and Fermi velocity", "method": {"name": "r²SCAN", "program": "The DFT code and BoltzTraP2 26.3.1", "known_error": "In our tests on 28 metals, its plasma frequencies missed the measured ones by 13% in the median and were mostly too high, most of all in the magnets Fe and FeSn, at 1.7 and 2.6 times the measured."}, "notes": ["BoltzTraP2 interpolated the bands from 180 irreducible k-points. The sums over the Fermi surface are at 300 K, without spin–orbit coupling. The plasma frequency is Drude's, unscreened. All electrons are taken to have one mean free path λ, which isn't calculated. Correlations that make electrons heavier are left out."], "structure": {"cell": {"a": 3.257, "c": 10.62}, "sites": [["Ca", "1a", 0, 0, 0], ["Zr", "2g", 0, 0, 0.337], ["Ir", "1d", 0.5, 0.5, 0.5], ["Ir", "2h", 0.5, 0.5, 0.1995]], "relaxed_in": "r²SCAN", "starting_structure": "a calculated one from the Alexandria database"}, "values": {"plasma_frequency_eV": 4.41, "rms_fermi_velocity_1e5_m_per_s": 5.2, "resistivity_times_mean_free_path_1e-16_ohm_m2": 14.7, "lowest_plasma_frequency_eV": 3.43, "highest_plasma_frequency_eV": 5.91, "resistivity_times_mean_free_path_along_best_axis_1e-16_ohm_m2": 9.44, "resistivity_times_mean_free_path_along_worst_axis_1e-16_ohm_m2": 20.3}, "ground_state": {"method": "r²SCAN", "program": "dft", "energy_above_hull_meV_per_atom": 18, "magnetic_order": "none"}, "notes_on_the_results": {"notes": ["The plasma frequency is 3.43 eV in the ab plane and 5.91 along c, with a root mean square of 4.41. On their own k-mesh, these sums have 0.52 states per eV and atom at the Fermi level.", "The resistivity times λ is 20.3 × 10⁻¹⁶ Ω m² in the ab plane and 9.44 along c, with a harmonic mean of 14.7."]}, "run_times": {"this_property": ["r²SCAN single point with band energies, 2 runs (6 atoms, 392 k-points): 12 s (bands at 72 k-points) and 19 s (bands at 180 k-points) on 4 vCPUs (AMD EPYC).", "r²SCAN single point with band energies (6 atoms, 392 k-points, bands at 320 k-points): 11 s on 16 vCPUs (AMD EPYC).", "BoltzTraP2, band interpolation and Boltzmann transport, 2 runs (6 atoms, 8 bands): 13 s (72 irreducible k-points) and 16 s (180 irreducible k-points) on 4 vCPUs (AMD EPYC).", "Together these used 6.9 vCPU-minutes."]}}